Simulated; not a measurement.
{"formula": "RbIn2CrF6", "space_group": "Pnnm", "property": "refractive index and optical absorption", "method": {"name": "r²SCAN+U by independent particles, moved to HSE06's gap, without excitons, local fields, phonons or spin–orbit coupling", "program": "dft", "known_error": "We have no test on magnets, and in our tests on 54 other crystals with direct gaps over 1.2 eV, it missed the refractive index measured below the gap by 3% on average."}, "notes": ["In a magnet one shift for all transitions is crude, and those within an ion's own shell, which colour many such crystals, are missing.", "Spin–orbit coupling, which is left out, may change the gap and this spectrum.", "The onsets share the error of HSE06's gap. In our tests on 44 magnetic insulators of 3d metals, HSE06 missed the measured gap, mostly an edge of absorption, by 0.7 eV on average, and was usually too wide.", "The remaining notes are on the crystal's structure and ground state.", "In our tests on five chlorides and bromides, the gap in r²SCAN with a U was up to 1.5 eV too narrow. We have tested no fluoride, whose gap may be several eV too narrow.", "r²SCAN+U can choose the wrong magnetic order, or give one to a crystal that really has none."], "caution": "The crystal's structure or ground state is in some doubt; see the notes after the results.", "values": {"refractive_index_at_long_wavelengths": 1.73, "electronic_permittivity": 3.01, "refractive_index_at_589_nm": 1.78, "refractive_index_at_589_nm_by_polarisation": {"along a": 1.76, "along b": 1.79, "along c": 1.8}, "birefringence_at_long_wavelengths": 0.038, "birefringence_at_589_nm": 0.042, "abbe_number": 21, "onset_of_direct_absorption_at_1_per_μm_eV": 4.02, "onset_above_band_gap_eV": 0.23, "onset_of_direct_absorption_at_10_per_μm_eV": 4.89, "direct_absorption_at_589_nm_per_μm": 0, "efficiency_of_an_ideal_solar_cell_0.5_μm_thick_by_direct_absorption_percent": 0.0}, "structure": {"cell": {"a": 7.163, "b": 9.013, "c": 5.808}, "sites": [["Rb", "2a", 0, 0, 0], ["In", "4g", 0.4308, 0.2366, 0], ["Cr", "2c", 0, 0.5, 0], ["F", "4g", 0.0997, 0.3017, 0], ["F", "8h", 0.1718, 0.5552, 0.2405]], "relaxed_in": "r²SCAN+U (U = 1 eV on Cr)", "starting_structure": "a calculated one from the Alexandria database"}, "ground_state": {"method": "r²SCAN+U", "program": "dft", "energy_above_hull_meV_per_atom": 44, "magnetic_order": "ferromagnetic", "kind_of_order_is_decided_in_this_method": false}, "notes_on_the_results": {"notes": ["Every transition is moved up by 0.91 eV, which makes the least direct gap 3.78 eV, as in HSE06. That is also its band gap.", "The transition across r²SCAN+U's least direct gap, at Γ, is forbidden or nearly so: its Kane energy 2|p|²/m is under 0.01 eV. The first transition at that point whose mean Kane energy is 1 eV or more lies 0.95 eV higher.", "Some polarisation reaches 1 per μm at 3.97 eV, and at 4.12 eV all of them do, a spread of 0.15 eV. By axis, it is first reached at 3.97 eV along a, 4.12 eV along b and 4.06 eV along c.", "Up to 11 eV, the mean ε₂, smoothed by 0.1 eV, has 5 peaks, of which the lowest in energy and the most prominent are 0.47 at 4.3 eV, 4.5 at 5.4 eV, 2.5 at 8.0 eV and 2.7 at 9.0 eV.", "The remaining notes are on the crystal's structure and ground state.", "The magnetic order is undecided, since the lowest states are too close to rank with confidence.", "The gap depends on the order: in r²SCAN+U and on the same k-points, another state, with opposed spins and no net moment, has a gap that is 0.22 eV wider."]}, "run_times": {"this_property": ["HSE06 single point with band energies (20 atoms, 24 k-points, bands at 5 k-points, spin-polarised): 57 s on 16 vCPUs (Intel Xeon).", "r²SCAN+U single point with independent-particle optics (20 atoms, 96 k-points, 178 bands, k·p interpolation between the k-points, spin-polarised): 65 s on 16 vCPUs (Intel Xeon).", "r²SCAN+U single point with independent-particle optics (20 atoms, 96 k-points, 1 k-point for the optics, 46 empty bands, spin-polarised): 58 s on 16 vCPUs (Intel Xeon).", "Together these used 48 vCPU-minutes."]}}